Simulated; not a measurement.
{"formula": "Ti3Fe", "space_group": "Immm", "property": "relaxed structure and formation energy", "method": {"name": "r²SCAN", "program": "dft", "known_error": "On magnetic metals in our tests, it missed measured formation enthalpies by 0.08 eV per atom and volumes by 2% on average. Its competing phases and elements may have used any of our builds. Put on one zero, their energies agreed within 0.13 meV per atom in nine of ten, but about one magnetic run in fifty ended in another state."}, "notes": ["A learned potential took the relaxation's first steps, and DFT finished it. No distortion of lower symmetry was looked for, except any that an order of spins or orbitals brings, so the crystal may be unstable against one.", "The hull is built from a list of measured and predicted phases of these elements, in the same method. Most of those were relaxed by a learned potential and then loosely by DFT, which in a few left the potential's cell as it was.", "In our tests the cohesive energies of 22 transition metals missed by 0.4 eV per atom on average, and a compound carries its elements' errors in proportion.", "The states at the Fermi level are averaged over about 0.1 eV.", "A label such as Ti1 counts that element's sites, in the structure's order.", "The formation energy is relative to ω-Ti (lower in r²SCAN than its usual form) and ferromagnetic bcc Fe.", "r²SCAN puts the magnetic metals Cr, Fe and Co too low in energy beside many of their compounds, so one that has been made can seem unstable, most of all where that element is among its competing phases. In our tests, the formation energies of CoSb, Co₂P, Zr₂Co, HfCo₂, FeGe, FeSi and Cr₃Si lay about 0.1 to 0.2 eV per atom above measured ones, but those of Pt's alloys with Cr or Fe (CrPt₃, FePt, FePt₃ and Fe₃Pt) lay about as far below.", "r²SCAN can give a metal moments that are too large, or that the real one lacks, and can choose the wrong order."], "structure": {"cell": {"a": 3.071, "b": 4.425, "c": 8.89}, "sites": [["Ti", "2a", 0, 0, 0], ["Ti", "4j", 0.5, 0, 0.2811], ["Fe", "2c", 0.5, 0.5, 0]], "relaxed_in": "r²SCAN", "before_relaxation": {"source": "a calculated one from the Alexandria database", "space_group": "Immm", "cell": {"a": 3.021, "b": 4.441, "c": 8.908}, "sites": [["Ti", "2a", 0, 0, 0], ["Ti", "4j", 0.5, 0, 0.2779], ["Fe", "2c", 0.5, 0.5, 0]]}}, "values": {"formation_energy_eV_per_atom": -0.078, "energy_above_hull_meV_per_atom": 37, "cohesive_energy_eV_per_atom": 4.76, "band_gap_eV": 0.0, "states_at_fermi_level_per_eV_per_atom": 0.87, "unenhanced_sommerfeld_coefficient_mJ_per_K2_per_mol_of_atoms": 2.06, "density_g_per_cm3": 5.48, "volume_Å3_per_atom": 15.1, "magnetic_order": "ferrimagnetic", "kind_of_order_is_decided_in_this_method": true, "net_moment_μB_per_formula_unit": 0.48, "dimensions_of_bonding": 3, "is_polar": false, "nearest_neighbours_Å": {"Ti–Fe": 2.48}, "neighbours": {"Ti1": "4 Fe at 2.69 Å and 10 Ti (4 at 2.93, 4 at 2.95 and 2 at 3.07 Å)", "Ti2": "2 Fe at 2.48 Å (77° apart) and 10 Ti at 2.75 to 3.07 Å", "Fe": "8 Ti (4 at 2.48 and 4 at 2.69 Å)"}, "shortest_distances_of_other_pairs_Å": {"Fe–Fe": 3.07}, "lowest_mixture_of_other_formulas": [{"formula": "TiFe", "space_group": "Pm-3m", "share_of_atoms": 0.5, "formation_energy_eV_per_atom": -0.228, "structure_is_from": "the Materials Project"}, {"formula": "Ti", "share_of_atoms": 0.5}], "energy_above_that_mixture_meV_per_atom": 37}, "notes_on_the_results": {"notes": ["Learned potentials relaxed some other structures of this formula and put them higher, and DFT didn't calculate them. The nearest are in space groups Cmcm, Fm-3m and P-6m2, and are estimated to lie about 75, 115 and 210 meV per atom higher.", "The relaxed crystal is itself among the listed phases, one from Alexandria."]}, "run_times": {"relaxation_and_ground_state": ["The learned potential PET-OMat, first guess at the structure, which DFT may not use (4 atoms): 10 s on 4 vCPUs (AMD EPYC).", "r²SCAN single point, 4 runs (4 atoms, spin-polarised): from 16 s (540 k-points, light settings) to 32 s (480 k-points, light settings) on 4 vCPUs, summing to 92 s.", "r²SCAN relaxation, 2 runs (4 atoms, spin-polarised): 23 s (648 k-points, 6 steps) and 2.6 min (3,645 k-points, 5 steps) on 4 vCPUs (Intel Xeon).", "r²SCAN relaxation, 5 runs (spin-polarised): from 9 s (4 atoms, 540 k-points, 6 steps) to 47 s (4 atoms, 3,645 k-points, 6 steps) on 16 vCPUs, summing to 2.0 min.", "r²SCAN single point, 15 runs (light settings): from 6 s (4 atoms, 540 k-points) to 50 s (8 atoms, 256 k-points, spin-polarised) on 4 vCPUs, summing to 5.0 min.", "r²SCAN single point, 3 runs (spin-polarised): from 13 s (8 atoms, 704 k-points) to 23 s (8 atoms, 1,944 k-points) on 16 vCPUs (AMD EPYC), summing to 55 s.", "r²SCAN single point with band energies (4 atoms, 3,888 k-points, bands at 520 k-points, spin-polarised): 1.8 min on 4 vCPUs (Intel Xeon Platinum 8124M).", "Together these used 92 vCPU-minutes."]}}